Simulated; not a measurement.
{"formula": "TiGeSi", "space_group": "Cmcm", "property": "surface energy and work function", "of": {"face": "(0 1 0)", "termination": "Ge, with Ti at 0.64 Å beneath it as cut"}, "method": {"name": "r²SCAN on a slab", "program": "dft", "known_error": "In our r²SCAN tests, work functions were 0.2 eV too low on average and up to 0.7 (37 faces of 16 crystals), and five elements' mean surface energies within 21% of measurement; compounds' are untested."}, "notes": ["The surface stress is rough: in our test on one face of a metal, it went from 0.8 to 1.9 N/m with the mesh and the thickness.", "The cut breaks 31.0 Ti–Ge (3.01 Å) and 15.5 Ge–Ge (2.54 Å) bonds per nm², for the two new faces together.", "The slab is bare and stoichiometric. A learned potential (PET-OMat) chose its cut and starting positions, from which r²SCAN relaxed it. A reconstruction may have been missed, and no other thickness was tried."], "values": {"surface_energy_J_per_m2": 1.16, "work_function_eV": 4.16, "tensile_surface_stress_averaged_over_directions_N_per_m": 2.1, "outer_atoms_move_out_from_slab_middle_A": {"Ge": -0.07}}, "structure": {"cell": {"a": 3.575, "b": 14.085, "c": 3.608}, "sites": [["Ti", "4c", 0, 0.1088, 0.25], ["Ge", "4c", 0, 0.4366, 0.25], ["Si", "4c", 0, 0.7499, 0.25]], "relaxed_in": "r²SCAN", "starting_structure": "a calculated one from the Alexandria database", "slab": {"atoms": 12, "thickness_A": 14.1, "surface_cell": {"a": 3.58, "b": 3.61, "gamma": 90.0}}}, "ground_state": {"method": "r²SCAN", "program": "dft", "energy_above_hull_meV_per_atom": 56, "magnetic_order": "none"}, "run_times": {"this_property": ["The learned potential PET-OMat, first guess at the structure, which DFT may not use (6 atoms): 6 s on 4 vCPUs (AMD EPYC).", "The learned potential PET-OMat, screening and relaxations of candidate slabs, 3 runs (at most 112 atoms): from 33 s (1 face) to 2.7 min (13 faces) on 16 vCPUs (AMD EPYC), summing to 3.9 min.", "r²SCAN relaxation in a fixed cell (12 atoms, 110 k-points, cell with vacuum, 4 steps): 32 s on 4 vCPUs (Intel Xeon 6975P-C).", "r²SCAN relaxation in a fixed cell, 3 runs (cell with vacuum): from 36 s (30 atoms, 50 k-points, 5 steps) to 1.7 min (48 atoms, 33 k-points, 6 steps) on 16 vCPUs (AMD EPYC), summing to 2.9 min.", "r²SCAN single point, 2 runs: 30 s (6 atoms, 2,400 k-points) and 31 s (12 atoms, 240 k-points, cell with vacuum) on 4 vCPUs.", "r²SCAN single point, 6 runs: from 17 s (6 atoms, 2,304 k-points) to 2.0 min (48 atoms, 64 k-points, cell with vacuum) on 16 vCPUs (AMD EPYC), summing to 4.5 min.", "Together these used 3.1 vCPU-hours.", "These runs were for 4 cuts of its faces together."]}}